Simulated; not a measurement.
{"formula": "SrGaAlS4", "space_group": "P4/nbm", "property": "point defect", "of": {"defect": "Si on Ga's site"}, "method": {"name": "r²SCAN supercell at one k-point, searched from several starting structures in PBEsol, corrected for its size, and set against HSE06's band edges", "program": "VASP 6.6.1, with our DFT code for the band edges and the permittivity, and pydefect 0.10.1 for the correction"}, "notes": ["Charges from +1 to −1 were calculated, in a supercell of 56 atoms whose images lie 11.9 Å apart. There, at one mean-value k-point, away from Γ, VASP relaxed eight defect structures with PBEsol, and then, with r²SCAN, the best at each charge that the defect held. A relaxation stops, often at its first step in the second functional, once it is predicted to gain under 4 meV more in the first or 8 meV in the second, and that gain is counted. One that runs out of steps may have up to 50 meV left. The size correction (after Kumagai and Oba) uses a static permittivity of 7.9 to 9.5 by axis.", "The remaining notes are on the crystal's structure and ground state.", "The gap in r²SCAN is typically 20 to 30% too narrow, by our tests."], "caution": "Some of these results are doubtful; see the notes after them.", "structure": {"origin_choice": 2, "cell": {"a": 7.487, "c": 5.948}, "sites": [["Sr", "2a", 0.25, 0.25, 0], ["Ga", "2d", 0.75, 0.25, 0.5], ["Al", "2c", 0.75, 0.25, 0], ["S", "8m", 0.0873, 0.9127, 0.2445]], "relaxed_in": "r²SCAN", "starting_structure": "a calculated one, made by putting other elements into a structure from the Materials Project or the Crystallography Open Database and relaxing it with the learned potential PET-OMat"}, "values": {"host_band_gap_eV": 3.74, "stable_charges": [1, 0], "further_charges_may_be_stable": true, "transition_levels": [{"charges": "+1/0", "above_valence_band_eV": null, "below_conduction_band_eV": null}], "formation_energy_with_fermi_level_at_valence_band_top_eV": {"+1": -1.97, "0": null, "-1": 5.14}, "formation_energy_with_fermi_level_in_mid_gap_eV": -0.1, "growth_for_these_energies": {"favours_the_defect": "most", "chemical_potentials_from_elements_at_0_K_eV": {"Si": 0.0, "Ga": -0.49}, "in_equilibrium_with": ["the phases into which the crystal would decompose, in its place", "elemental Si", "solid SrGa₂S₄ from the Materials Project", "solid SrSi₂S₅ from our own calculations", "solid Sr₂SiS₄ from the Materials Project"]}, "unpaired_electrons": {"+1": 0, "0": 1}}, "ground_state": {"method": "r²SCAN", "program": "our DFT code", "energy_above_hull_meV_per_atom": 21, "magnetic_order": "none"}, "notes_on_the_results": {"notes": ["Aligned by the mean electrostatic potential, HSE06's valence-band top lies 0.42 eV below r²SCAN's, and its conduction-band bottom 0.22 eV above r²SCAN's, whose gap is 3.11 eV with the supercell's settings. Unless it is said below, a deep level stays put while those edges move, so its depth changes by that edge's shift.", "It isn't known whether the defect can turn negative.", "At a charge of +1, it has 4 S at 2.14 Å, where Ga had 4 S at 2.30 Å. At a charge of 0 the defect has the localised electron. 40% of its orbital is on one Ga, with 41% in all on four S nearby. The Ga's 4 bonds to S, of 2.31 Å, lengthen by 0.16 Å.", "At a charge of −1 it or the atoms near it can rearrange, but the best such structure that was found misses being stable by 0.07 eV where it comes nearest: it has 4 S at 2.45 to 2.50 Å, where Ga had 4 S at 2.30 Å.", "These energies put the crystal 21 meV per atom above its competing phases of other formulas, which is within the functional's error, so it is taken as level with them, which narrows the chemical potentials' range or fixes them.", "The following capture's numbers are only for information, and aren't settled, since the energy of one of its two charges isn't. At a charge of 0 the defect can capture a hole from the valence-band top, which frees 3.30 eV. The atoms then move, by 2.9 amu^½ Å in mass-weighted distance, and give 0.82 eV to phonons, so the emission peaks at 2.49 eV. Of that relaxation, 0.20 eV is the correction for the cell's size, mostly for the ions' polarisation beyond it. The motion and its forces are only those within the cell. By the forces that set off that motion, the phonons' mean energy is 32 meV, and so the Huang–Rhys factor is 25. That makes the band 0.38 eV wide at half its height in the cold, and 0.51 eV at 300 K. The two states' parabolas cross 1.9 eV up, which is the classical barrier to capture without light. Any error in HSE06's gap passes into these energies.", "At a charge of 0 the electron is loosely trapped. In our tests such ones came out up to 1.1 eV deeper than in HSE06, so that charge's energy and levels aren't settled.", "These numbers aren't settled, and are only for information. With the Fermi level at the valence-band top, the formation energy came out at 1.33 eV at a charge of 0. A localised carrier's energy is from an orbital of the distorted cell without it, and moves with its band edge from r²SCAN to HSE06. Counted from the valence-band top, the runs put the level (+1/0) at 3.30 eV.", "With the Fermi level less than 1.97 eV above the valence-band top its energy is below zero, so it would form until it had pushed the Fermi level back.", "Only the nearest neighbours are listed, so longer bonds may be left out. HSE06 often makes so wide a gap too narrow, by a few tenths of an eV or, in the widest, by over 2 eV, so levels may lie further from one edge or both than is given, and one just inside the true gap may be missed. The edges' error also passes into the formation energies of charged states, and of those with a shallow or localised carrier."], "on_the_method": {"known_error": "Twenty donors' levels were 0.15 eV from measured ones on average, but the seven deeper than 0.1 eV were 0.4 off and the worst 1.4; formation energies were 0.5 eV off for Schottky and Frenkel pairs, nearly all in halides, and a like calculation of neutral oxygen vacancies was 0.8 eV off."}}, "run_times": {"this_property": ["Our DFT code, r²SCAN single point (14 atoms, 36 k-points): 10 s on 4 vCPUs (AMD EPYC).", "Our DFT code, HSE06 single point with band energies (14 atoms, 16 k-points, bands at 2 k-points): 41 s on 16 vCPUs (AMD EPYC).", "Our DFT code, r²SCAN single point with band energies (14 atoms, 54 k-points, bands at 4 k-points): 9 s on 4 vCPUs (AMD EPYC).", "Our DFT code, r²SCAN DFPT Γ-point phonons, permittivity and Born charges with their ground state (14 atoms, 36 k-points, further k-points of its own for the field's response): 23 s on 16 vCPUs (AMD EPYC).", "pydefect, finite-size charge corrections, 14 runs: 2 to 3 s each on 4 vCPUs (Intel Xeon), summing to 30 s.", "Its runs, timed or not, include those on the perfect crystal, and any on an element, but not those behind its hull of competing phases."]}}